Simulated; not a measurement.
{"formula": "UOs2", "space_group": "Fd-3m", "property": "magnetic ground state among collinear orders", "method": {"name": "r²SCAN", "program": "dft", "known_error": "On compounds of Ce, Yb and the actinides in our tests, it told rightly whether a magnet has a net moment or is an antiferromagnet in 29 of 41, and gave moments to 30 of 43 that have no magnetic order."}, "notes": ["The moments are spins alone, and a site's is that within a sphere whose radius is about 0.4 of its atom's shortest bond.", "The values with spin–orbit coupling rest on a further run, with no atom moved and the spins started along c. All the others leave it out.", "The polarisation is averaged over about 0.1 eV.", "A real form can lie above another if it is made at high pressure or temperature. DFT can also misrank two forms, as r²SCAN puts rutile above anatase, and hcp Co above bcc.", "A partly filled 5f shell has several states in r²SCAN, and a calculation can end in one that is up to 0.1 eV per atom above the lowest, with another gap and another ranking of the magnetic orders. In our tests, r²SCAN's volumes for metals with moments on uranium ran from 4% too small to 7% too large.", "The moments on uranium are the spins alone, without the orbital moment, which opposes the spin and is usually as large or larger. The real moments on uranium, and their order, may be quite different, and in many such metals they vanish.", "The fillings of the 5f orbitals in these states weren't compared, so some of the difference between them may not be a coupling of the spins.", "DFT can miss strong correlation in the 5f bands of uranium, so the real states at the Fermi level may be quite different.", "r²SCAN can give a metal moments that are too large, or that the real one lacks, and can choose the wrong order."], "caution": "Some of these results are doubtful; see the notes after them.", "structure": {"origin_choice": 2, "cell": {"a": 7.522}, "sites": [["U", "8a", 0.125, 0.125, 0.125], ["Os", "16d", 0.5, 0.5, 0.5]], "relaxed_in": "r²SCAN", "starting_structure": "a measured one from the Crystallography Open Database"}, "values": {"magnetic_order": "ferromagnetic", "kind_of_order_is_decided_in_this_method": true, "net_moment_μB_per_formula_unit": 2.02, "magnetisation_T": 0.44, "site_moments_μB": {"U": 1.9, "Os": -0.1}, "spin_polarisation_at_fermi_level_percent": 54, "with_spin_orbit": {"sizes_of_spin_moments_μB": {"U": 1.64}, "net_spin_moment_μB_per_formula_unit": 1.74}, "without_it_on_the_same_k_points": {"sizes_of_spin_moments_μB": {"U": 1.91}, "net_spin_moment_μB_per_formula_unit": 2.12}, "list_of_orders": [{"order": "parallel spins", "energy_meV_per_magnetic_atom": 0}, {"order": "spins opposed in 1/4 of the U–U pairs at 3.26 Å and 7/12 at 6.24 Å", "energy_meV_per_magnetic_atom": 50}, {"order": "spins opposed in 1/4 of the U–U pairs at 3.26 Å and 3/4 at 6.24 Å", "energy_meV_per_magnetic_atom": 54}, {"order": "spins opposed in 3/4 of the U–U pairs at 3.26 Å and 1/4 at 6.24 Å", "energy_meV_per_magnetic_atom": 71}, {"order": "spins opposed in all of the U–U pairs at 3.26 Å and all at 6.24 Å", "energy_meV_per_magnetic_atom": 93}]}, "ground_state": {"method": "r²SCAN", "program": "dft", "energy_above_hull_meV_per_atom": 42}, "notes_on_the_results": {"notes": ["By their coarse meshes of k-points, the list's energies can be several meV off.", "Another structure of this formula, one from the Materials Project in space group P6_3/mmc, lies 15 meV per atom below the crystal.", "This is the lowest state found from seven collinear starts. The list's distances and energies, per U, are from rougher runs with fewer k-points, on the structure relaxed from parallel spins. With the two compared states relaxed and with the full k-points, the best other state lies 36 meV per U higher. The list leaves out further states, from +99 up."]}}